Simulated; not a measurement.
{"formula": "Cu2CoGeSe4", "space_group": "I-42m", "property": "magnetic ground state among collinear orders", "method": {"name": "r²SCAN", "program": "dft", "known_error": "On insulators without a U in our tests, it told rightly whether a magnet has a net moment or is an antiferromagnet in 124 of 135, missed measured ordered moments by 0.4 μB on average, and gave an order to 9 of 22 that really have none. Its competing phases and elements may have used any of our builds. Put on one zero, their energies agreed within 0.13 meV per atom in nine of ten, but about one magnetic run in fifty ended in another state."}, "notes": ["The moments are spins alone, and a site's is that within a sphere whose radius is about 0.4 of its atom's shortest bond."], "caution": "Some of these results are doubtful; see the notes after them.", "structure": {"cell": {"a": 5.549, "c": 11.094}, "sites": [["Cu", "4d", 0, 0.5, 0.25], ["Co", "2a", 0, 0, 0], ["Ge", "2b", 0, 0, 0.5], ["Se", "8i", 0.2497, 0.2497, 0.1275]], "relaxed_in": "r²SCAN", "starting_structure": "a calculated one from the Alexandria database"}, "values": {"magnetic_order": "antiferromagnetic", "kind_of_order_is_decided_in_this_method": true, "net_moment_μB_per_formula_unit": 0.0, "site_moments_μB": {"Co": [2.27, -2.27], "Se": [0.03, -0.03]}, "list_of_orders": [{"order": "the ground state's order (spins opposed in half of the Co–Co pairs at 5.55 Å and half at 6.79 Å)", "energy_meV_per_magnetic_atom": -37}, {"order": "spins opposed in none of the Co–Co pairs at 5.55 Å and all at 6.79 Å", "energy_meV_per_magnetic_atom": -21}, {"order": "spins opposed in all of the Co–Co pairs at 5.55 Å and half at 6.79 Å", "energy_meV_per_magnetic_atom": -16.6}, {"order": "parallel spins", "energy_meV_per_magnetic_atom": 0}]}, "ground_state": {"method": "r²SCAN", "program": "dft", "energy_above_hull_meV_per_atom": 12}, "notes_on_the_results": {"notes": ["By their coarse meshes of k-points, the list's energies can be several meV off.", "Another structure of this formula, one from the Materials Project in space group I-4, lies 10 meV per atom below the crystal.", "Spins are opposed in half of the Co–Co pairs at 5.55 Å and in half at 6.79 Å. The spins form alternating (101) layers, 5.0 Å apart.", "This is the lowest state found from five collinear starts. The list's distances and energies, per Co, are from rougher runs with fewer k-points, on the structure relaxed from parallel spins. With the full k-points, and relaxed only where that promised a gain, this state lies 37 meV per Co below parallel spins. Relaxing this order promised next to no gain, so its structure is the one to which the parallel start relaxed. The list leaves out the state without moments, which lies at +1395. In the list, the state at 0 is a metal.", "Without a U, the gap in r²SCAN of a compound with moments on an open d shell can be several times too narrow."]}}